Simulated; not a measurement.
{"formula": "SrCrF5", "space_group": "C2/c", "property": "Bader charges", "method": {"name": "r²SCAN+U (U = 1 eV on Cr), with Bader's analysis of the density", "program": "our DFT code", "known_error": "In our tests on over 100 crystals, our DFT code's and VASP's mean charges of an element differed by 0.01 e in the median, and by about 0.3 e at most, in perchlorates, where our DFT code's match a calculation with all the electrons."}, "notes": ["A Bader charge is not an oxidation state: in a salt it's usually smaller, and in an alloy it also counts how the atoms share the space.", "Our own script averages the atoms' charges, and gives any maximum of the density on a bond between two like atoms of a non-metal or metalloid to those atoms.", "The remaining notes are on the crystal's structure and ground state.", "In our tests on five chlorides and bromides, the gap in r²SCAN with a U was up to 1.5 eV too narrow. We have tested no fluoride, whose gap may be several eV too narrow.", "r²SCAN+U can choose the wrong magnetic order, or give one to a crystal that really has none."], "caution": "The crystal's structure or ground state is in some doubt; see the notes after the results.", "structure": {"cell": {"a": 9.302, "b": 6.72, "c": 7.722, "beta": 114.58}, "sites": [["Sr", "4e", 0, 0.453, 0.25], ["Cr", "4a", 0, 0, 0], ["F", "4e", 0, 0.0628, 0.25], ["F", "8f", 0.0115, 0.282, -0.0281], ["F", "8f", 0.2209, 0.0191, 0.6128]], "relaxed_in": "r²SCAN+U (U = 1 eV on Cr)", "starting_structure": "a calculated one from the Open Quantum Materials Database"}, "values": {"mean_charges_e": {"Sr": 1.75, "Cr": 2.08, "F": -0.77}, "mean_basin_volumes_Å3": {"Sr": 16.8, "Cr": 7.6, "F": 16.5}}, "ground_state": {"method": "r²SCAN+U", "program": "our DFT code", "energy_above_hull_meV_per_atom": 25, "magnetic_order": "antiferromagnetic"}, "notes_on_the_results": {"notes": ["The basins leave out 2% of the cell, where the density is under 0.001 electrons per bohr³.", "The remaining notes are on the crystal's structure and ground state.", "The crystal's relaxation moved far from the starting structure.", "The crystal lies 25 meV per atom above another structure of this formula, one built by analogy with a form of BaCrF₅, in space group P2_12_12_1.", "In rougher runs, whose k-points may differ, another magnetic order lies only 2.7 meV per Cr above the one that is given, and has a gap in r²SCAN+U that is about 0.4 eV narrower."]}, "run_times": {"this_property": ["Our DFT code, r²SCAN+U single point with Bader charges (14 atoms, 196 k-points, spin-polarised): 23 s on 16 vCPUs (AMD EPYC)."]}}